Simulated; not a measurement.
{"formula": "Hg2SnSe4", "space_group": "I-4", "property": "lattice thermal conductivity", "of": {"temperature_K": 600}, "method": {"name": "the phonons' Boltzmann equation with three-phonon, four-phonon and isotope scattering, and wave-like tunnelling between branches, on forces from r²SCAN+rVV10", "program": "The DFT code, phono3py 4.13 and FourPhonon 1.3, with our own scripts for the force constants", "known_error": "In our tests near 300 K, some in PBEsol, crystals that were too anharmonic for this method or had imaginary modes came out at 0.3 to 4 times the measured value."}, "notes": ["An element's sites are numbered in the order in which the structure lists them.", "Wavevectors q are in the reciprocal axes of the conventional cell.", "The values leave out spin–orbit coupling.", "The remaining notes are on the crystal's structure and ground state.", "Without spin–orbit coupling, a narrow gap in r²SCAN+rVV10 of a compound of Sb, Te, Hg or Tl can be too wide as well as too narrow.", "With spin–orbit coupling a gap in r²SCAN+rVV10 is usually too narrow, so it needn't be nearer the real one than the gap without."], "caution": "Some of these results are doubtful; see the notes after them.", "structure": {"cell": {"a": 5.821, "c": 11.62}, "sites": [["Hg", "2a", 0, 0, 0], ["Hg", "2c", 0, 0.5, 0.25], ["Sn", "2b", 0, 0, 0.5], ["Se", "8g", 0.2069, 0.2734, 0.637]], "relaxed_in": "r²SCAN+rVV10", "starting_structure": "a measured one from the Crystallography Open Database"}, "values": {"conductivity_W_per_m_K": null}, "ground_state": {"method": "r²SCAN+rVV10", "program": "dft", "energy_above_hull_meV_per_atom": 12, "magnetic_order": "none"}, "notes_on_the_results": {"notes": ["The conductivity isn't settled, since in displacements as large as thermal motion's at 600 K the cubic forces are 31.3% of the harmonic ones, and we trust force constants of the lattice at rest only up to 30%. The fitted force constants give no imaginary phonon.", "Its phonons' widths are on average 10.2% of their frequencies, where we trust this perturbation theory only up to 8%. The solution itself came to 0.49 W/(m K), as a mean over directions. That and the figures below may be far off, and count as no values. In our tests, crystals that were too anharmonic mostly came out at 0.4 to 0.9 times their measured conductivities, but CuI at 4 times. The force constants were fitted to the forces in 206 randomly displaced supercells, with Born charges found by perturbation theory with r²SCAN.", "By direction, the solution came to 0.53 W/(m K) in the plane of a and b, and 0.41 along c.", "The heat capacity is 1.46 MJ/(m³ K). In displacements as large as classical thermal motion's, the cubic forces are 31% of the harmonic ones. The strongest bonds set that figure, which says little of a loosely held atom. Over all the modes, most of which carry little heat, the phonons' widths are on average 10.2% of their frequencies. Four-phonon collisions make 31% of the scattering of those that carry the heat.", "Half of the heat is carried by phonons below 18 cm⁻¹, and nine tenths below 43, in a spectrum that reaches 247 and whose widest gap runs from 84 to 126. Half is carried by free paths of over 25 nm, in modes that hold 0.29% of the heat capacity. Half is carried by phonons that are faster than 1.5 km/s, and half by those that live longer than 13 ps. These medians follow whichever modes still carry the heat, so more scattering can raise them.", "By frequency, in steps of 10 cm⁻¹ from zero, the shares of the heat are 19, 33, 27, 7, 7, 0, 0 and 2%, with 4% above 80. By branch, counted from the lowest at each wavevector, the first 6 carry 27, 25, 28, 4, 5 and 4%, and the other 15 together 7%.", "These are the 8 modes with the largest shares of the heat on this mesh of 1,210 wavevectors, each with its number of equivalent wavevectors, its frequency, speed and lifetime, and their joint share: branch 3 at q = (1/11, 0, 0), ×4, 14 cm⁻¹, 2.6 km/s, 36 ps, 7.7%; branch 3 at q = (1/11, 0, 1/5), ×8, 21 cm⁻¹, 2.5 km/s, 17 ps, 6.2%; branch 2 at q = (1/11, 0, 0), ×4, 10 cm⁻¹, 1.7 km/s, 62 ps, 5.7%; branch 3 at q = (0, 0, 1/5), ×2, 14 cm⁻¹, 2.4 km/s, 45 ps, 4.7%; branch 1 at q = (1/11, 0, 0), ×4, 8 cm⁻¹, 1.6 km/s, 47 ps, 4.0%; branch 3 at q = (1/11, 1/11, 0), ×4, 21 cm⁻¹, 2.6 km/s, 18 ps, 3.4%; branch 1 at q = (1/11, 0, 1/5), ×8, 9 cm⁻¹, 1.1 km/s, 46 ps, 3.3%; branch 2 at q = (1/11, 0, 1/5), ×8, 15 cm⁻¹, 1.8 km/s, 14 ps, 2.7%. The modes nearest Γ also stand for the longer waves that the mesh misses, so their shares, and those of the lowest frequencies, depend on the mesh. The four-phonon rates are sampled at random, so the lifetime and share of a mode that is scattered mostly that way can be far off.", "It would be 44% higher without four-phonon scattering, the same with one isotope of each element, and the same by relaxation times, which treat every collision as resisting the flow. Tunnelling between modes gives 22% of it, or 0.11 W/(m K), which is left out of the shares of the heat above. Our own correction for the longest sound waves, which phono3py's mesh samples poorly, gives 15% of the conductivity. In grains of 100 nm, whose walls scatter every phonon, it is 0.39 W/(m K), or 80% as much. That includes 0.11 W/(m K) of tunnelling, which was calculated again with the walls' scattering added to the modes' widths. Of the heat in those grains, tunnelling aside, half is carried below 21 cm⁻¹ and nine tenths below 48, and the lowest three branches carry 73%. With tunnelling, the conductivity within such a grain is 0.43 W/(m K) along a, 0.43 along b and 0.31 along c. Tunnelling isn't calculated again for the mean values without four-phonon scattering and with one isotope of each element, but is held at 0.11 W/(m K).", "By the fitted force constants, the lowest optical mode at Γ is 34 cm⁻¹, moving the atoms mostly perpendicular to c, with 80% of its kinetic energy on Hg (41% on Hg1 and 39% on Hg2) and 19% on Se; and the lowest mode of the waves that double the cell, at q = (1/2, 1/2, 0), is 23 cm⁻¹, with 71% of its kinetic energy on Hg (50% on Hg2 and 21% on Hg1) and 25% on Se. Under 40 cm⁻¹ the fit can be off by tens of cm⁻¹, and can hide a weak instability. A mode can be low because its atoms are heavy, so these shares needn't show which atom is held most loosely.", "At 600 K its phonons are strongly damped. Heat then also shifts their frequencies, which is left out, and can change the value by a third or more.", "A separate calculation of its harmonic spectrum, by frozen waves, found no imaginary mode at its own wavevectors."]}, "run_times": {"this_property": ["Drawing of randomly displaced supercells: 1 s on 4 vCPUs (AMD EPYC).", "r²SCAN+rVV10 single point, 154 runs: from 7 s (35 atoms, 6 k-points) to 20 s (35 atoms, 16 k-points) on 16 vCPUs (AMD EPYC), summing to 31 min.", "r²SCAN+rVV10 single point, 56 runs: from 17 s (21 atoms, 9 k-points) to 33 s (28 atoms, 2×2×2 k-mesh) on 4 vCPUs (AMD EPYC), summing to 23 min.", "r²SCAN DFPT permittivity and Born charges with their ground state (7 atoms, 200 k-points, further k-points of its own for the field's response): 90 s on 16 vCPUs (AMD EPYC).", "phono3py and FourPhonon, phonon Boltzmann transport with three-phonon scattering and randomly sampled four-phonon processes, after a fit of force constants to given forces (7 atoms, 1,210 three-phonon q-points): 3.9 min on 16 vCPUs (AMD EPYC).", "Together these used 11 vCPU-hours."]}}